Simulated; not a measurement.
{"formula": "MgTi2O5", "space_group": "Cmcm", "property": "the elastic constants, and the bulk, shear and Young's moduli", "method": {"name": "small strains, starting from the crystal as relaxed in optB88-vdW", "program": "VASP 6.6.1", "run_in": "optB88-vdW", "as_run": ["VASP strained the relaxed crystal, in optB88-vdW."], "in_general": "The cell is strained slightly along each independent direction, its atoms are relaxed, and the elastic constants are read from the stresses, in the ground state's own method and magnetic order. The moduli are Hill's means for a dense polycrystal at 0 K. They say how a perfect crystal gives at first, and nothing of when it yields or breaks. Our DFT code, VASP or ABINIT gives the forces and stresses, and our own scripts fit the constants to them. Outside our DFT code they also relax the atoms, and they correct VASP's stress for its cutoff.", "caveats": ["Real samples have Mg and Ti partly exchanged. This is the fully ordered structure."]}, "notes": ["VASP strained the relaxed crystal, in optB88-vdW."], "values": {"bulk_modulus_in_GPa": 167, "shear_modulus_in_GPa": 73, "Young's_modulus_in_GPa": 192}, "structure": {"cell": {"a": 3.742, "b": 9.772, "c": 10.071}, "sites": [["Mg", "4c", 0, 0.1959, 0.25], ["Ti", "8f", 0, 0.1326, 0.5674], ["O", "4c", 0, 0.7828, 0.25], ["O", "8f", 0, 0.0465, 0.1133], ["O", "8f", 0, 0.3142, 0.0621]], "relaxed_in": "optB88-vdW", "starting_structure": "a calculated one from the Materials Project"}, "notes_on_the_results": {"notes": ["Elastic constants in GPa (atoms relaxed under strains of about 1%, x along a and y in the plane of a and b): C₁₁ = 312, C₁₂ = 150, C₁₃ = 106, C₂₂ = 274, C₂₃ = 88.6, C₃₃ = 251, C₄₄ = 76.3, C₅₅ = 82.4, C₆₆ = 51.9.", "A polycrystal, by Hill's mean: bulk modulus 167 GPa, shear modulus 73.4 GPa, Young's modulus 192 GPa, Poisson's ratio 0.31."]}, "run_times": {"this_calculation": ["The learned potential PET-OMat, finite-difference Hessian to precondition DFT's relaxation, 7 runs (16 atoms): 9 to 14 s each on 4 vCPUs (Intel Xeon), summing to 77 s.", "VASP, optB88-vdW relaxation in a fixed cell for the elastic constants, 7 runs (16 atoms, 96 k-points): from 2.2 min (2 steps) to 4.9 min (3 steps) on 32 vCPUs, summing to 24 min.", "Together these used 13 vCPU-hours."]}}